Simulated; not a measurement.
{"molecule": "RuHCl", "what": "The cross section and rate for the ionisation of chlorohydridoruthenium by electrons, with its polarisability, in the gas", "formula": "HClRu", "about": "Each species is calculated as one molecule in vacuum, in its lowest form found. Molecules are chosen to fill series, and some have never been made.", "series": ["The ions of MHCl, in the gas", "The ions of RuClX, in the gas", "The ions of RuHX, in the gas", "The ions of RuHₙCl, in the gas", "The ions of RuH₂₋ₙClₙ, in the gas", "The ions of RuHClₙ, in the gas"], "method": {"structure": "The lowest form found of the neutral, a quintet, from starts that the learned potential OrbMol-v2 proposed. It was relaxed in ωB97X-D3(BJ), in PySCF.", "cross_section": "The binary-encounter-Bethe (BEB) model of Kim and Rudd (Phys. Rev. A 50, 3954), a formula with no fitted constant, on the binding and kinetic energies of Hartree–Fock orbitals from PySCF 2.15.1. Those are in def2-TZVP. The level with the largest share (50%) of the orbital that ωB97X-D3(BJ)'s ion lacks is moved to ωB97M-V's vertical ionisation energy, as is any that lies above that, and the others keep Hartree–Fock's energies, which are often too deep. The rates depend strongly on those levels, so they're rougher than the peak. It's the total over all the ions that a collision gives, but leaves out excitation followed by autoionisation. Orbitals of like energies are listed together. Atoms beyond Ne have that basis uncontracted, and SBKJC core potentials, after Huo and Kim (Chem. Phys. Lett. 319, 576). Ionisation from those cores is left out.", "on_G₀W₀'s_levels": "The same sum, on ωB97X-D3(BJ)'s orbitals in that basis, with their binding energies from PySCF's G₀W₀ (density-fitted, by analytic continuation), and with no level moved. Each estimates a band of the photoelectron spectrum, without spin–orbit coupling, though beyond about 20 eV a real band often breaks up into satellites. Levels that DFT puts deeper than 40 eV only keep DFT's energies, and are marked so. A level's make-up is Löwdin's, in the free atoms' orbitals. Each spin has levels of its own, which only roughly stand for the ion's multiplets.", "dipole_and_polarisability": "ωB97M-V without its VV10 term, in PySCF, with all electrons in x2c-TZVPPall and diffuse functions. The polarisability is the electronic part alone, from the dipole in small static fields."}, "checks_against_measurements": ["On 1 measured peak cross section of a transition metal's compound, BEB on Hartree–Fock's levels is off by 0.30 Å² (2.0%), but that is too few to judge. BEB on G₀W₀'s levels is off by 9.7%.", "The rates, and the cross sections away from the peak, aren't checked.", "On 23 measured first photoelectron bands of transition metals' compounds (mostly closed shells), G₀W₀ is off by a mean of 0.25 eV (2.6%) and at most 0.7 eV, which passes the limit of 5% that was set beforehand. Their deeper levels aren't checked.", "On 16 measured polarisabilities (of hydrides, halides, three metallocenes and OsO4), ωB97M-V is off by a mean of 0.31 Å³ (3.6%), which passes the limit of 6% that was set beforehand, as do its trends. It had no case like this one, so this counts as unchecked."], "doubts": ["Some of these results are doubtful; see the notes after them."], "vertical_ionisation_energy_eV": {"ωB97M-V": 9.97, "PBE0-D3(BJ)": 9.71, "r²SCAN-D4": 9.54, "B2GP-PLYP-D3(BJ)": 9.78, "CCSD(T)": 9.74}, "Hartree–Fock_orbitals_[binding_eV,kinetic_eV,electrons]": [[10.2, 21.6, 1], [11.5, 23.2, 1], [11.9, 29.4, 4], [12.1, 27.5, 1], [12.3, 56.3, 1, "moved to the ionisation energy"], [14.0, 25.7, 1], [14.8, 70.8, 1], [15.9, 71.9, 1], [16.5, 66.3, 2], [17.1, 54.2, 1], [28.4, 15.4, 2], [58.3, 60.8, 3], [65.8, 60.0, 2], [67.2, 60.6, 1], [86.5, 37.6, 1], [93.1, 37.2, 1]], "BEB_cross_section_Å²": {"10 eV": 0.00138, "12 eV": 0.281, "15 eV": 1.53, "20 eV": 3.59, "30 eV": 6.2, "50 eV": 8.14, "70 eV": 8.47, "100 eV": 8.21, "200 eV": 6.53, "500 eV": 3.87, "1000 eV": 2.35}, "its_peak": {"eV": 72, "Å²": 8.47}, "BEB_rate_coefficient_for_Maxwellian_electrons_m³_per_s": {"kT = 2 eV": {"value": 2.2e-16, "with_the_methods'_highest_and_lowest_ionisation_energies": [2.2e-16, 2.3e-16]}, "kT = 3 eV": {"value": 1.9e-15, "with_the_methods'_highest_and_lowest_ionisation_energies": [1.9e-15, 2e-15]}, "kT = 5 eV": {"value": 1.3e-14, "with_the_methods'_highest_and_lowest_ionisation_energies": [1.3e-14, 1.3e-14]}, "kT = 10 eV": {"value": 6.3e-14, "with_the_methods'_highest_and_lowest_ionisation_energies": [6.3e-14, 6.4e-14]}}, "on_G₀W₀'s_levels": {"G₀W₀_levels_[binding_eV,kinetic_eV,electrons,make-up]": [[9.7, 30.8, 1, "34% H 1s, 30% Ru 5s"], [9.9, 67.1, 1, "99% Ru 4d"], [10.8, 24.4, 1, "52% Cl 3p, 37% H 1s"], [10.9, 41.6, 2, "66% Cl 3p, 30% Ru 4d"], [11.5, 24.9, 2, "80% Cl 3p"], [11.7, 26.9, 1, "74% Cl 3p"], [11.8, 69.0, 1, "100% Ru 4d"], [12.6, 69.4, 1, "98% Ru 4d"], [13.2, 30.2, 1, "50% Cl 3p, 27% Ru 4d"], [13.4, 53.4, 2, "73% Ru 4d, 24% Cl 3p"], [14.6, 43.5, 1, "54% Ru 4d, 29% Cl 3p"], [24.3, 15.6, 2, "92% Cl 3s"], [53.2, 60.8, 3, "100% Ru 4p", "DFT's"], [56.4, 60.6, 3, "100% Ru 4p", "DFT's"], [76.9, 37.6, 1, "99% Ru 4s", "DFT's"], [79.8, 37.6, 1, "99% Ru 4s", "DFT's"]], "BEB_cross_section_Å²": {"10 eV": 0.0305, "12 eV": 0.516, "15 eV": 2.08, "20 eV": 4.48, "30 eV": 7.36, "50 eV": 9.42, "70 eV": 9.76, "100 eV": 9.41, "200 eV": 7.44, "500 eV": 4.38, "1000 eV": 2.66}, "its_peak": {"eV": 70, "Å²": 9.76}, "BEB_rate_coefficient_for_Maxwellian_electrons_m³_per_s": {"kT = 2 eV": 3.1e-16, "kT = 3 eV": 2.6e-15, "kT = 5 eV": 1.6e-14, "kT = 10 eV": 7.6e-14}, "agreement": "Its first level, at 9.65 eV, is 3% below ωB97M-V's vertical ionisation energy without its spin–orbit shift. Its peak is 15% above that on Hartree–Fock's levels, and its rate at kT = 3 eV is 33% above theirs."}, "in_ωB97M-V": {"dipole_moment_D": 1.77, "mean_polarisability_Å³": 8.2}, "atoms_in_ωB97X-D3(BJ)_Å": "Ru 0.000 0.000 0.000; H -0.799 -1.458 -0.239; Cl 1.622 1.357 0.803", "notes_on_the_results": {"doubts": ["The methods disagree on the spin of RuHCl: the triplet is lower in ωB97M-V, by up to 0.05 eV. The relaxed RuHCl is taken as the quintet in every method."]}, "run_times": ["ωB97X-D3(BJ) relaxations of a neutral species, with its vibrations, and its single points in four functionals and with spin–orbit coupling, and its ions at that structure, its Hartree–Fock orbitals and its dipole in small fields, in PySCF (3 atoms): 365 s on 4 vCPUs (Intel Xeon).", "ωB97X-D3(BJ) single points of a neutral and its cation, with the neutral's Hartree–Fock orbitals and G0W0 levels, in PySCF (3 atoms): 29 s on 4 vCPUs (Intel Xeon)."]}